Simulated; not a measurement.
{"formula": "SrIr2Zn2", "space_group": "I4/mmm", "property": "orbital make-up of the electronic states", "method": {"name": "r²SCAN, with Löwdin's projections of the states", "program": "our DFT code", "known_error": "In our tests on 61 crystals, our DFT code and VASP agreed within 0.05 eV on a centre and 1 point on a share nine times in ten, but another choice of orbitals often changes a share by 10 to 60% of itself, and typically moves a centre by 0.1 eV, or by 0.3 for an early metal's d and 0.7 for a metal's p."}, "notes": ["Our DFT code projects the states on free atoms' orbitals, made orthogonal by Löwdin's method, and our own script averages over energy, so counts and shares are approximate.", "A shell's centre is the mean energy of the middle 80% of its filled states, over all its element's atoms, and its marks are the means around their 10% and 90% points. Its count includes its share of the bonds, so a formally empty shell has one too.", "In our tests against measurement (in arXiv:1505.05245 and arXiv:2007.11150), r²SCAN put the d states of Zn and Cd 1.6 to 3.2 eV too high.", "Energies are from the Fermi level, and states are counted down to −12 eV, or −17 for Zn 3d. A shell may have gaps between its marks, so its centre is a mean and needn't be a level. Weight in a distant band can pull a mark far out, and the centre too.", "Densities of states are of both spins, and are converged to about 5%, except beside narrow peaks and in dips. Those at the Fermi level are averaged over about 0.1 eV, so beside a steep edge they take in its tail.", "The rest of the states lies in shells that aren't named, such as most elements' outer s, or in no orbital, as between the atoms. Most metals' empty p shells aren't projected on, so their neighbours' counts and shares take in part of that weight.", "The empty d shell of Sr is projected on for the shares, and not for the counts.", "The d shell of Sr is wide enough to take in part of the neighbours' states, so its weight at the Fermi level can be too high.", "These states are calculated without spin–orbit coupling, which would split Ir 5d."], "values": {"filled_shells": {"Ir 5d": {"electrons_per_atom": 8.5, "centre_eV": -2.31, "lower_mark_eV": -4.4, "upper_mark_eV": -0.7}, "Zn 3d": {"electrons_per_atom": 10.0, "centre_eV": -6.87, "lower_mark_eV": -7.1, "upper_mark_eV": -6.4}}, "states_at_the_fermi_level_per_eV_per_atom": 0.22, "mean_states_per_eV_per_atom_in_ranges_from_the_fermi_level": {"−1.5 to 0 eV": 0.84, "−0.3 to 0 eV": 0.26, "0 to 0.3 eV": 0.26, "0 to 1.5 eV": 0.4}, "shares_at_the_fermi_level_percent": {"Ir 5d": 58, "Sr 4d": 14, "Zn 3d": 2, "the rest": 27}, "states_at_the_fermi_level_per_eV_per_atom_of_its_element": {"Sr 4d": 0.15, "Ir 5d": 0.31, "Zn 3d": 0.01}}, "structure": {"cell": {"a": 4.342, "c": 10.143}, "sites": [["Sr", "2a", 0, 0, 0], ["Ir", "4e", 0, 0, 0.3815], ["Zn", "4d", 0, 0.5, 0.25]], "relaxed_in": "r²SCAN", "starting_structure": "a calculated one from the Open Quantum Materials Database"}, "ground_state": {"method": "r²SCAN", "program": "our DFT code", "energy_above_hull_meV_per_atom": 67, "magnetic_order": "none"}, "notes_on_the_results": {"notes": ["Within 1.5 eV of the Fermi level the density of states, per eV and atom and averaged over about 0.1 eV, is highest (1.22) at −0.65 eV. It stays above half of that from −2.63 to −0.28 eV, which reaches beyond those 1.5 eV. Within 1.5 eV of the Fermi level it is lowest (0.18) at −0.10 eV."]}, "run_times": {"this_property": ["Our DFT code, r²SCAN single point with density of states, 2 runs (5 atoms, 9×9×9 k-mesh, 17×17×17 k-mesh for the density of states): 28 to 29 s each on 4 vCPUs (AMD EPYC).", "Of these, the runs added for the analysis of the shells (methods run: r²SCAN) used 1.9 vCPU-minutes.", "Of these, the runs added for the analysis of the Fermi level (methods run: r²SCAN) used 1.9 vCPU-minutes.", "A calculation may also rest on runs that weren't added for it."]}}